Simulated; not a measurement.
{"title": "A matched pair for the selective deposition of HfO₂: HfCpCl₃, with aniline as the inhibitor, on W(110) and on SiO₂", "precursor": "HfCpCl₃ [trichloro(cyclopentadienyl)hafnium]", "inhibitor": "aniline", "co-reactant": "H₂O [water]", "series": ["Selective deposition: each precursor, after aniline, on two surfaces. The first is bare W(110), and the second is amorphous SiO₂ with 4.1 OH per nm²", "Selective deposition: HfCpCl₃ [trichloro(cyclopentadienyl)hafnium], after each inhibitor, on two surfaces. The first is bare W(110), and the second is amorphous SiO₂ with 4.1 OH per nm²"], "method": "Plane-wave PAW DFT, on periodic slabs. Learned potentials quenched any glass and proposed the poses and paths, and r²SCAN+rVV10 refined the lowest, so it gives the structures, bond lengths and charges. The other functionals' energies are single points on those structures, with hybrids only where the slab has a gap. A lower pose or path may exist, and only a few sorts of first reaction were searched. On a layer those were up to three sorts at what is left of the surface, and one attack on the inhibitor.", "known_errors": "Such calculations failed our test of whether they predict a measured selectivity. A kinetic rule, which we fixed beforehand, turned their energies into a call of growth on one surface, on the other, or with no selectivity. It was right for 22 of 50 published cases (44%), where always saying “no selectivity” is right for 25. Of the 25 selective cases it got 6 and had 3 backwards, and it called 9 of the other 25 selective. Where all the functionals agreed it was right for 19 of 38. On 24 further cases it got 11, as does that same guess. This tests the slabs, the energies and that rule together, and says nothing of any one energy's accuracy. The simpler comparisons of rates that are given here weren't tested themselves, and neither they nor the methods' agreement should be read as a forecast of whether or where a film grows. Each surface is one small, ideal patch, which is taken to stay as it is. A rate is that of the most reactive site that was found, however scarce, so a face with few such sites can seem as reactive as one with many. Steps, grain boundaries, dirt, later reactions, the precursor's decomposition in the gas and the growth of nuclei are left out, so a ratio of first steps' rates isn't a film's selectivity. This method's transition states missed our check against measurements: r²SCAN+rVV10 put 18 of 19, mostly of small molecules on silicon and metals, lower against the gas than experiments do, and was off by 0.38 eV on average (76% of their mean size, or 3.7 decades in a rate at 250 °C), and rev-vdW-DF2 by 0.30 eV (59%). A second check judged r²SCAN+rVV10's mean errors by pass marks that we fixed beforehand. Its measurements are mostly of small molecules, and its desorptions mostly of weakly bound ones, near 200 K. The 55 free-energy barriers to desorption from metals were 22% off, mostly too high, which passes, but is no better than guessing one value for all (rev-vdW-DF2 was 30% off, mostly too low, and misses). Without Au and Ag r²SCAN+rVV10's error is 32%, which would miss. The 31 on bare oxides and graphite were 18% off, which passes (rev-vdW-DF2 was 29% off, and misses). The 20 prefactors of desorption were 1.5 decades off, mostly too high, which only just passes, but is no better than guessing one value for all. The 16 free-energy barriers to a first reaction on metals were 26% off, mostly too low, which misses (rev-vdW-DF2 was 26% off, mostly too low, and misses). The 14 free-energy barriers to a layer's decomposition on metals were 51% off, mostly too high, which misses, and is no better than guessing one value for all (rev-vdW-DF2 was 50% off, and misses). The worst was four times too high, in a perfect layer that left its fragments no free site, and 3 more layers gave no value. The 10 chances that a precursor reacts at a collision were 4.2 decades off, too high in 8, which misses, and is no better than guessing one value for all (rev-vdW-DF2 was 4.0 decades off, too high in 8, and misses). About half of those references are our estimates from the dose that saturates a face, whereas the calculation is for its best site. The 12 chances that H₂ or CH₄ reacts at a collision with a metal were 1.6 decades off, too high in 12, which passes (rev-vdW-DF2 was 1.0 decades off, too high in 10, and passes). The 43 full layers' densities were 27% off, which misses. On metals the outcome was right for 42 of 43 molecules that react on heating, and 18 of 27 that leave whole, which misses. Another 5 of its slowest cases hadn't ended. No rate was checked for a precursor of Mo, Ru or Hf, on a native oxide, or for any precursor on a layer. The SiO₂ slab isn't in its lowest form. The values here count from the slab as it was prepared, unless they say otherwise.", "definitions": "Energies are electronic ones, in eV, with no zero-point term. A binding energy, a top and a reaction energy count from the surface and the molecule apart, and are negative where they lie lower. A reaction's top is its highest saddle, or what stands in for one, and its products may lie higher still. Its barrier is that top above the whole molecule's bound state, as it's given. No barrier was searched between that state and the gas or a path's start, so the desorption barrier is taken as the binding's size. A reaction's values are those of the site where its path was followed, and its product may lie lower at another. A table of the fastest reaction's rates takes each method's own fastest at each temperature. But on a layer each reaction's way in from the gas was followed too, and gives the top where it's the harder step. A layer's loss counts from the intact layer, with any co-reactant apart. It's that of one of the better-held molecules, so a weaker one may go sooner, and the last ones later. A method that has no value for it is given r²SCAN+rVV10's in the fates. Those and the uptakes are a freshly dosed layer's, before any co-reactant. A star marks what is bound to the surface, and ·H a molecule or ligand that has taken up a hydrogen.", "rates": {"about": "Rates are by transition-state theory, from each named method's energies on r²SCAN+rVV10's structures, with a value for each temperature. The spread is the range of the methods' logarithms. rev-vdW-DF2 and optB88-vdW are close kin, so their agreement shows little. Gases are ideal, with their translation, rigid rotation, symmetry number and spin. Calculated vibrations are r²SCAN+rVV10's harmonic ones, of the whole molecule and of the surface's light atoms that it engages. A small imaginary one counts as real, and any under 50 cm⁻¹ is raised to that. Estimated vibrations come from a rule of ours, which turns a gas's rigid motions into soft vibrations and is fitted to calculated ones, so their prefactors are only typical ones. On 919 calculated states, most of them outside that fit, it misses the free energy's thermal part by 12% on average (about 13-fold in a rate at 280 °C), and by far more with bulky ligands, so it's shifted to match a like calculated state where there is one. For a bulky precursor that is bonded or reacting on an insulator's layer, that shift instead comes from fits of ours to how tightly its structure is held, made on about 4,000 calculated states. With each face left out in turn, they miss those states' thermal part by 5% on average (about threefold in a rate at 250 °C). They're less sure in the most crowded states, and at a top that is no saddle. On a conductor's layer the same fits are used, and are less sure, since they were made on insulators. They're corrected there by half of their mean miss on the clean face, for that precursor or else for others. Every site is taken to cover 0.2 nm², to match the calculated one, to ignore its neighbours and to trap each molecule that strikes it while it's empty. Desorption follows from that by detailed balance. “At once” marks a constant over kT/h, about 10¹³ s⁻¹, where this theory fails and no spread is given. A reaction's rate is how fast an unreacted site is converted for good, if that were its only reaction. A product can fall back until its by-product leaves, or until a further step uses it up, which is assumed to take a second. Only the time that a site spends unreacted is counted, so a rate can exceed that step's. A reaction with no barrier, whose product lies below the bound molecule, is taken straight from the gas, with no wait as that molecule, so its rate is an upper limit. A layer's group that leaves as a molecule counts as lost only once it's in the gas. An H atom that splits off an arriving molecule on a metal is assumed not to return. The rate includes the wait for a molecule, so it can't exceed the collisions, and methods that all reach that limit may still differ on the barrier. Tunnelling, other conformers and a weakly bound molecule's free gliding are left out, so the spread isn't the whole error. These are single steps on an ideal face, and not rates of growth.", "celsius": [150, 250, 350], "pressures_Pa": {"precursor": 10, "inhibitor": 100, "co-reactant": 100}}, "surfaces": {"W(110)": {"is": "bare W(110)", "work_function_eV": {"r²SCAN+rVV10": 4.99}}, "SiO₂": {"is": "amorphous SiO₂ with 4.1 OH per nm²", "note": "This is one patch of 1.5 nm² of one glass, whose sites differ from each other and from other patches'. It has strained small rings, and hollows about 5 Å deep.", "slab's_band_edges_from_the_vacuum_eV": {"r²SCAN+rVV10": {"highest_filled": -8.15, "lowest_empty": -1.93}, "HSE06-D3(BJ)": {"highest_filled": -9.09, "lowest_empty": -1.75}}}}, "precursor_on_the_clean_surfaces": {"W(110)": {"cell": "1.13 nm², 64 atoms before the gas, 3×3 k-points and 510 eV", "doubts": ["Some of these results are doubtful; see the notes after them."], "whole_molecule": {"held_by": "4 bonds between its Hf and the face's W and 5 bonds between its Cl and the face's W", "shortest_distances_Å": {"its Hf to the face's W": 2.88, "its Cl to the face's W": 2.55}, "its_most_stretched_bond": "Hf–Cl, by 20%", "bader_charge_of_the_bound_molecule_e": -0.69, "binding_energy_eV": {"r²SCAN+rVV10": -3.29, "rev-vdW-DF2": -2.86, "optB88-vdW": -2.74, "spread": "0.55 eV (17%)"}, "vibrations": "calculated", "desorption": {"log10_prefactor_per_second_at_250_C": 18.3, "log10_rate_constant_per_second": {"r²SCAN+rVV10": [-19.9, -12.6, -7.7], "rev-vdW-DF2": [-14.8, -8.5, -4.2], "optB88-vdW": [-13.3, -7.2, -3.1], "spread": [6.6, 5.4, 4.6]}}}, "fastest_reaction_by_r²SCAN+rVV10_at_250_C": {"equation": "HfCpCl₃ → Hf(C₅H₅)Cl₂* + Cl*", "doubts": ["Some of these results are doubtful; see the notes after them."], "sort": "scission of its Hf–Cl bond", "bader_charge_of_the_gas's_atoms_at_its_end_e": -0.71, "reaction_energy_eV": {"r²SCAN+rVV10": -3.4, "rev-vdW-DF2": -2.95, "optB88-vdW": -2.82, "spread": "0.58 eV (17%)"}, "vibrations": "calculated", "notes_on_the_results": {"doubts": ["No barrier was found on the path to its product, so its rate is an upper limit."]}}, "log10_rate_of_the_fastest_reaction_per_site_per_second": {"r²SCAN+rVV10": [4.1, 4.1, 4.1], "rev-vdW-DF2": [4.1, 4.1, 4.1], "optB88-vdW": [4.1, 4.1, 4.1], "spread": [0.0, 0.0, 0.0]}, "other_reactions": [{"equation": "HfCpCl₃ → C₅H₄Cl₃Hf* + H*, by C–H scission", "doubts": ["Some of these results are doubtful; see the notes after them."], "r²SCAN+rVV10": {"reaction_energy_eV": -4.07}, "notes_on_the_results": {"doubts": ["Another proposed path, which might be lower, came to nothing in DFT."]}}], "notes_on_the_results": {"doubts": ["The bound molecule has a bond far longer than in the gas (Hf–Cl, by 20%), so it's only loosely called whole."]}}, "SiO₂": {"cell": "1.45 nm², 101 atoms before the gas, 1×1 k-points and 540 eV", "whole_molecule": {"held_by": "2 bonds between its Hf and the face's O and 3 hydrogen bonds between its Cl and the face's H", "shortest_distances_Å": {"its Hf to the face's O": 2.35, "its Cl to the face's H": 2.23}, "its_most_stretched_bond": "Hf–Cl, by 6%", "bader_charge_of_the_bound_molecule_e": -0.01, "binding_energy_eV": {"r²SCAN+rVV10": -1.14, "rev-vdW-DF2": -0.85, "optB88-vdW": -1.12, "HSE06-D3(BJ)": -1.18, "ωB97M-V": -1.29, "spread": "0.44 eV (39%)"}, "vibrations": "calculated", "desorption": {"log10_prefactor_per_second_at_250_C": 19.0, "log10_rate_constant_per_second": {"r²SCAN+rVV10": [6.9, 9.2, 10.8], "rev-vdW-DF2": [10.3, 12.0, "at once"], "optB88-vdW": [7.1, 9.4, 10.9], "HSE06-D3(BJ)": [6.4, 8.8, 10.5], "ωB97M-V": [5.1, 7.8, 9.6], "spread": [5.2, 4.2, null]}}}, "fastest_reaction_by_r²SCAN+rVV10_at_250_C": {"equation": "O–H* + HfCpCl₃ → O–Hf(C₅H₅)Cl₂* + HCl", "doubts": ["Some of these results are doubtful; see the notes after them."], "sort": "exchange of its Cl with the face's O–H", "lengths_at_its_top_Å": {"O–H, parting": 1.41, "H–Cl, forming": 1.41, "Hf–O, forming": 2.04}, "barrier_eV": {"r²SCAN+rVV10": 0.72, "rev-vdW-DF2": 0.53, "optB88-vdW": 0.58, "HSE06-D3(BJ)": 0.67, "ωB97M-V": 0.94, "spread": "0.41 eV (57%)"}, "top_eV": {"r²SCAN+rVV10": -0.41, "rev-vdW-DF2": -0.32, "optB88-vdW": -0.54, "HSE06-D3(BJ)": -0.5, "ωB97M-V": -0.35, "spread": "0.22 eV (54%)"}, "reaction_energy_with_the_by_product_in_the_gas_eV": {"r²SCAN+rVV10": -0.43, "rev-vdW-DF2": -0.41, "optB88-vdW": -0.58, "HSE06-D3(BJ)": -0.58, "ωB97M-V": -0.48, "spread": "0.17 eV (40%)"}, "desorption_barrier_of_the_by_product_eV": {"r²SCAN+rVV10": 0.35, "rev-vdW-DF2": 0.31, "optB88-vdW": 0.39, "HSE06-D3(BJ)": 0.37, "ωB97M-V": 0.34, "spread": "0.08 eV (23%)"}, "vibrations": "calculated", "log10_prefactor_per_second_at_250_C": 12.6, "notes_on_the_results": {"doubts": ["Another proposed path, which might be lower, came to nothing in DFT.", "A path with a saddle 0.38 eV lower was passed over, for its poorer product or its other stages."]}}, "log10_rate_of_the_fastest_reaction_per_site_per_second": {"r²SCAN+rVV10": [2.9, 1.9, 1.2], "rev-vdW-DF2": [1.9, 1.0, 0.5], "optB88-vdW": [4.0, 3.1, 2.3], "HSE06-D3(BJ)": [3.8, 2.7, 1.9], "ωB97M-V": [2.1, 1.3, 0.7], "spread": [2.1, 2.1, 1.8]}, "other_reactions": [{"equation": "O–H* + HfCpCl₃ → O–HfCl₃* + CpH", "r²SCAN+rVV10": {"reaction_energy_with_the_by_product_in_the_gas_eV": -0.46}, "notes_on_the_results": {"doubts": ["A neighbouring proton served, and at the path's end its group hasn't got the reacting group's own in return."]}}]}}, "inhibitor_on_the_clean_surfaces": {"W(110)": {"cell": "1.13 nm², 64 atoms before the gas, 3×3 k-points and 510 eV", "whole_molecule": {"held_by": "10 bonds between its C and the face's W and 1 bond between its N and the face's W", "shortest_distances_Å": {"its C to the face's W": 2.19, "its N to the face's W": 2.28}, "its_most_stretched_bond": "C–C, by 6%", "bader_charge_of_the_bound_molecule_e": -1.12, "binding_energy_eV": {"r²SCAN+rVV10": -3.68, "rev-vdW-DF2": -3.2, "optB88-vdW": -2.91, "spread": "0.77 eV (21%)"}, "vibrations": "calculated", "desorption": {"log10_prefactor_per_second_at_250_C": 19.5, "log10_rate_constant_per_second": {"r²SCAN+rVV10": [-24.6, -16.1, -10.4], "rev-vdW-DF2": [-18.8, -11.5, -6.5], "optB88-vdW": [-15.3, -8.7, -4.2], "spread": [9.3, 7.4, 6.2]}}}, "fastest_reaction_by_r²SCAN+rVV10_at_250_C": {"equation": "aniline → NHPh* + H*, by N–H scission", "doubts": ["Some of these results are doubtful; see the notes after them."], "sort": "scission of its N–H bond", "lengths_at_its_top_Å": {"N–H, parting": 1.38}, "bader_charge_of_the_gas's_atoms_at_its_end_e": -1.82, "barrier_eV": {"r²SCAN+rVV10": 0.92, "rev-vdW-DF2": 0.89, "optB88-vdW": 0.91, "spread": "0.03 eV (3%)"}, "reaction_energy_eV": {"r²SCAN+rVV10": -3.94, "rev-vdW-DF2": -3.4, "optB88-vdW": -3.14, "spread": "0.80 eV (20%)"}, "vibrations": "calculated", "log10_prefactor_per_second_at_250_C": 13.5, "notes_on_the_results": {"doubts": ["By r²SCAN+rVV10 at 250 °C its H could return within a second, so its rate holds only if that H is carried off.", "Its reaction energy is that of a lower form of the product, to which no way was calculated."]}}, "log10_rate_of_the_fastest_reaction_per_site_per_second": {"r²SCAN+rVV10": [4.4, 5.3, 5.3], "rev-vdW-DF2": [4.8, 5.3, 5.3], "optB88-vdW": [4.5, 5.3, 5.3], "spread": [0.4, 0.0, 0.0]}, "other_reactions": [{"equation": "aniline → C₆H₆N* + H*, by C–H scission", "r²SCAN+rVV10": {"reaction_energy_eV": -3.82}}]}, "SiO₂": {"cell": "1.45 nm², 101 atoms before the gas, 1×1 k-points and 540 eV", "whole_molecule": {"held_by": "1 hydrogen bond between its N and the face's H", "shortest_distances_Å": {"its N to the face's H": 1.73}, "bader_charge_of_the_bound_molecule_e": 0.11, "binding_energy_eV": {"r²SCAN+rVV10": -1.13, "rev-vdW-DF2": -1.03, "optB88-vdW": -1.3, "HSE06-D3(BJ)": -1.16, "ωB97M-V": -1.17, "spread": "0.27 eV (24%)"}, "vibrations": "calculated", "desorption": {"log10_prefactor_per_second_at_250_C": 17.4, "log10_rate_constant_per_second": {"r²SCAN+rVV10": [5.1, 7.5, 9.0], "rev-vdW-DF2": [6.3, 8.5, 9.9], "optB88-vdW": [3.1, 5.8, 7.7], "HSE06-D3(BJ)": [4.7, 7.2, 8.8], "ωB97M-V": [4.7, 7.1, 8.7], "spread": [3.2, 2.7, 2.2]}}}, "fastest_reaction_by_r²SCAN+rVV10_at_250_C": {"equation": "OH* + aniline → NHPh* + H₂O", "doubts": ["Some of these results are doubtful; see the notes after them."], "sort": "condensation of its N–H with the face's O–H group", "lengths_at_its_top_Å": {"N–H, parting": 1.34, "O–H, parting": 1.34, "Si–N, forming": 1.85, "H–O, forming": 1.18}, "barrier_eV": {"r²SCAN+rVV10": 1.66, "rev-vdW-DF2": 1.54, "optB88-vdW": 1.68, "HSE06-D3(BJ)": 1.67, "ωB97M-V": 1.8, "spread": "0.26 eV (16%)"}, "desorption_barrier_of_the_by_product_eV": {"r²SCAN+rVV10": 0.5, "rev-vdW-DF2": 0.38, "optB88-vdW": 0.46, "HSE06-D3(BJ)": 0.39, "ωB97M-V": 0.47, "spread": "0.12 eV (24%)"}, "vibrations": "calculated", "log10_prefactor_per_second_at_250_C": 11.8, "notes_on_the_results": {"doubts": ["An approximate top stands in for its transition state, so its rate is rough.", "Its top is a saddle that a separate search of ours found, and wasn't converged again here."]}}, "log10_rate_of_the_fastest_reaction_per_site_per_second": {"r²SCAN+rVV10": [-6.4, -4.9, -4.1], "rev-vdW-DF2": [-5.8, -4.7, -4.0], "optB88-vdW": [-6.5, -3.6, -3.0], "HSE06-D3(BJ)": [-6.5, -4.7, -4.0], "ωB97M-V": [-8.1, -5.9, -5.0], "spread": [2.3, 2.3, 2.0]}, "other_reactions": [{"equation": "aniline → NHPh* + H*, by N–H scission, opening one of the face's Si–O bonds", "r²SCAN+rVV10": {"reaction_energy_eV": -0.46}, "notes_on_the_results": {"doubts": ["At 250 °C its product mostly falls back."]}}]}}, "inhibitor_layers": {"W(110)": {"form": "a layer of C₆H₆N from aniline, held by N–W and C–W bonds (aniline → C₆H₆N* + ½ H₂)", "molecules_in_the_cell": 4, "molecules_per_nm2": 2.7, "height_Å": 3.5, "bonds_to_the_face": {"N–W": {"for_each_molecule": 2.0, "mean_Å": 2.21}, "C–W": {"for_each_molecule": 6.0, "mean_Å": 2.4}}, "share_of_the_face_hidden_from_above": 0.9, "widest_opening_from_above_Å": 1.9, "widest_opening_with_one_missing_Å": 4.2, "energy_of_adding_the_first_eV": {"r²SCAN+rVV10": -3.16, "rev-vdW-DF2": -2.84, "optB88-vdW": -2.62, "spread": "0.54 eV (17%)"}, "loss_by_H₂O": {"equation": "C₆H₆N* + H₂O → aniline + OH*", "doubts": ["Some of these results are doubtful; see the notes after them."], "note": "In r²SCAN+rVV10 its top is crossed far faster than this, and the rate is set by the escape of what leaves.", "vibrations": "calculated", "notes_on_the_results": {"doubts": ["The layer is crowded, in that its weakest molecule gains 1.6 eV less than a lone one in r²SCAN+rVV10. Any one molecule's loss can relieve that, so a fast loss may only thin the layer."]}}}, "SiO₂": {"form": "a layer of C₆H₆N from aniline, held by N–Si bonds, in place of some of the face's OH (aniline + OH* → C₆H₆N* + H₂O)", "molecules_in_the_cell": 5, "molecules_per_nm2": 3.4, "height_Å": 3.9, "bonds_to_the_face": {"N–Si": {"mean_Å": 1.7}}, "hydrogen_bonds": {"the face's O–H to its N": {"for_each_molecule": 0.2, "mean_Å": 1.78}, "its N–H to the face's O": {"for_each_molecule": 0.2, "mean_Å": 2.17}}, "share_of_the_face_hidden_from_above": 0.81, "widest_opening_from_above_Å": 3.2, "widest_opening_with_one_missing_Å": 4.3, "energy_of_adding_the_first_eV": {"r²SCAN+rVV10": 0.11, "rev-vdW-DF2": 0.12, "optB88-vdW": -0.07, "HSE06-D3(BJ)": -0.05, "ωB97M-V": 0.0, "spread": "0.19 eV (173%)"}, "notes_on_the_results": {"doubts": ["By r²SCAN+rVV10 this form wouldn't be taken up in 100 s at 100 Pa and then stay for a second, between 100 and 300 °C, so the layer may not form.", "At 200 °C, with the inhibitor at 100 Pa and what it gives off at 0.1 Pa, this layer's free energy is about 0.4 eV a cell above that of a layer of 1 molecule, by r²SCAN+rVV10 and a lone molecule's thermal terms. So it would fill only with more of the inhibitor, or less of that gas."]}}}, "precursor_on_a_full_layer": {"W(110)": {"cell": "1.48 nm², with 136 atoms in the slab and its layer, 2×2 k-points and a cutoff of 510 eV", "whole_molecule": {"held_by": "no bond or hydrogen bond, going by distances", "shortest_distances_Å": {"its H to an inhibitor's C": 2.4}, "height_of_its_Hf_above_the_undisturbed_layer's_highest_heavy_atom_Å": 1.3, "bader_charge_of_the_bound_molecule_e": -0.01, "binding_energy_eV": {"r²SCAN+rVV10": -0.77, "rev-vdW-DF2": -0.66, "optB88-vdW": -0.86, "spread": "0.20 eV (26%)"}, "vibrations": "estimated", "desorption": {"log10_prefactor_per_second_at_250_C": 17.8, "log10_rate_constant_per_second": {"r²SCAN+rVV10": [9.9, 11.4, 12.4], "rev-vdW-DF2": [11.2, 12.5, "at once"], "optB88-vdW": [8.8, 10.6, 11.7], "spread": [2.4, 1.9, null]}}}, "fastest_reaction_by_r²SCAN+rVV10_at_250_C": {"equation": "[C₆H₆N]* + HfCpCl₃ → Cl* + [C₆H₆N]Hf(C₅H₅)Cl₂*, where the inhibitor's group is in square brackets", "doubts": ["Some of these results are doubtful; see the notes after them."], "sort": "an attack at the N that anchors the inhibitor, with a ligand going to the face's W", "lengths_at_its_top_Å": {"Hf–Cl, parting": 2.88, "Hf–N, forming": 3.03}, "barrier_eV": {"r²SCAN+rVV10": 0.19, "rev-vdW-DF2": 0.36, "optB88-vdW": 0.45, "spread": "0.26 eV (137%)"}, "top_eV": {"r²SCAN+rVV10": -0.58, "rev-vdW-DF2": -0.3, "optB88-vdW": -0.41, "spread": "0.28 eV (48%)"}, "reaction_energy_eV": {"r²SCAN+rVV10": -0.95, "rev-vdW-DF2": -0.71, "optB88-vdW": -0.89, "spread": "0.24 eV (25%)"}, "vibrations": "estimated", "log10_prefactor_per_second_at_250_C": 11.6, "notes_on_the_results": {"doubts": ["By r²SCAN+rVV10 at 250 °C its product mostly falls back, so its rate rests on the assumed further step, and would be higher if that is quicker.", "Its saddle wasn't followed down to the reactants and the products."]}}, "log10_rate_of_the_fastest_reaction_per_site_per_second": {"r²SCAN+rVV10": [-4.2, -6.2, -6.8], "rev-vdW-DF2": [-7.1, -8.6, -7.9], "optB88-vdW": [-4.9, -6.8, -6.7], "spread": [2.9, 2.4, 1.2]}, "other_reactions": [{"equation": "HfCpCl₃ → C₅H₄Cl₃Hf* + H*, by C–H scission", "r²SCAN+rVV10": {"top_eV": 0.64, "reaction_energy_eV": -0.19}}]}, "SiO₂": "It wasn't calculated, since this layer isn't shown to stay at any of these temperatures, by any of the methods."}, "precursor_on_a_layer_with_one_molecule_missing": {"W(110)": {"cell": "1.48 nm², with 123 atoms in the slab and its layer, 2×2 k-points and a cutoff of 510 eV", "whole_molecule": {"held_by": "bonding of its Hf to the face's W, bonding of its Cl to the face's W and hydrogen bonding of its Cl to an inhibitor's H", "shortest_distances_Å": {"its Cl to the face's W": 2.57, "its Hf to the face's W": 2.98}, "height_of_its_Hf_above_the_undisturbed_layer's_highest_heavy_atom_Å": 0.4, "bader_charge_of_the_bound_molecule_e": -0.59, "binding_energy_eV": {"r²SCAN+rVV10": -1.86, "rev-vdW-DF2": -1.53, "optB88-vdW": -1.52, "spread": "0.34 eV (18%)"}, "vibrations": "estimated", "desorption": {"log10_prefactor_per_second_at_250_C": 19.1, "log10_rate_constant_per_second": {"r²SCAN+rVV10": [-1.8, 2.2, 4.9], "rev-vdW-DF2": [2.1, 5.4, 7.6], "optB88-vdW": [2.2, 5.4, 7.6], "spread": [4.0, 3.2, 2.7]}}}, "reactions": "No further reaction was searched, since in the learned potential the precursor reacts freely with the face itself. The products of scission of its Hf–Cl bond didn't keep their bonds as DFT relaxed them."}, "SiO₂": "It wasn't calculated, since this layer isn't shown to stay at any of these temperatures, by any of the methods."}, "comparison": {"about": "These are calculated steps on ideal slabs, and no forecast of whether or where a film grows, even where the methods agree. A rule that we built on such steps called 22 of 50 published cases of selective deposition rightly (44%), where always saying “no selectivity” gets 25. What follows comes from the same states as the rates above. The precursor's uptake is how often an empty site gains it for at least a second. Where the bound molecule stays that long, every collision is assumed to count, less any that a calculated saddle before that state turns back. Otherwise it's the collisions times the chance of its likeliest reaction that leaves its central atom there. It has a range where a product can fall back or carry that atom off, or where the whole molecule, if it ignored its neighbours, would fill most sites but leaves within a second, as the further step that uses that state up takes a second or no time. Where r²SCAN+rVV10 has a by-product leave within that second, its calculated exit is the further step, and gives no range. By our own criterion the inhibitor stays where a lone molecule takes the layer's form within 100 s at 100 Pa, and then can't return to the gas within a second. A form that loses an H to a metal, or an acidic one to a bare metallic nitride's N or a metal's adsorbed O (whose hop to the metal is assumed), stays instead unless it's over 0.2 eV uphill in free energy, with that H adsorbed or gone as H₂ at 0.1 Pa, and always where we lack the H's energy. The layer is then taken to be complete, unless heat removes one of its molecules, or takes one over the top of a scission on a metal (other than a β hydrogen's), within a second, which may only thin it, and the precursor then has no rate. Nor has it where a form that wouldn't last crosses such a top, or loses one of two fragments other than H, sooner than it returns to the gas. Otherwise, where no form stays the surface is taken to be clean, though a few molecules may still break there, and where only another form does, whose layer wasn't calculated, the precursor has no rate. A layer is full by our own cut-off on what a further molecule gains, and a missing molecule's site is as it was before the inhibitor came. Further bonds, cross-links and reactions of a molecule's leftover ligands are left out, and only a few sorts of loss were searched. A form that has given off a by-product is assumed not to return, though on a hydroxylated oxide it might, by taking a neighbouring OH's proton.", "the_inhibitor's_fate": {"W(110)": {"note": "These leave out its decomposition, which has no calculated rate.", "r²SCAN+rVV10": ["stays unless it decomposes", "stays unless it decomposes", "stays unless it decomposes"], "rev-vdW-DF2": ["stays unless it decomposes", "stays unless it decomposes", "stays unless it decomposes"], "optB88-vdW": ["stays unless it decomposes", "stays unless it decomposes", "stays unless it decomposes"]}, "SiO₂": {"r²SCAN+rVV10": ["reacts too slowly to stay", "reacts too slowly to stay", "reacts too slowly to stay"], "rev-vdW-DF2": ["reacts too slowly to stay", "reacts too slowly to stay", "reacts too slowly to stay"], "optB88-vdW": ["reacts too slowly to stay", "reacts too slowly to stay", "reacts too slowly to stay"], "HSE06-D3(BJ)": ["reacts too slowly to stay", "reacts too slowly to stay", "reacts too slowly to stay"], "ωB97M-V": ["reacts too slowly to stay", "reacts too slowly to stay", "reacts too slowly to stay"]}}, "log10_of_the_precursor's_uptake_on_W(110)_over_that_on_SiO₂": {"without the inhibitor": {"r²SCAN+rVV10": [1.2, 2.2, 2.8], "rev-vdW-DF2": [2.3, 3.1, 3.6], "optB88-vdW": [0.2, 1.0, 1.8], "spread": [2.1, 2.1, 1.8]}}, "at_250_C": {"the inhibitor": "By r²SCAN+rVV10, on W(110) the inhibitor stays unless it decomposes, and on SiO₂ it reacts too slowly to stay. On W(110) no rate is given for the layer's loss by heat. On SiO₂ the inhibitor would react in about 10^4.9 s, so a longer dose or a slightly lower barrier would leave some of it. On SiO₂ the inhibitor's own barrier is rough, as its top is no saddle.", "without the inhibitor": "By r²SCAN+rVV10, on W(110) the precursor binds by 3.3 eV and stays, and is assumed to be taken up at every collision, which is an upper limit, as any barrier on its way in is left out. On W(110) its bound state already has a bond far longer than in the gas, and so is partly reacted. On SiO₂ the precursor is taken up by reacting (O–H* + HfCpCl₃ → O–Hf(C₅H₅)Cl₂* + HCl), at about 10^2 s⁻¹. On SiO₂ that reaction may have an easier way than the one that is given, so the rate may be too low. Its calculated uptake is at least tenfold faster on W(110) by all 3 methods. It's over 1 s⁻¹ on both by all 3 methods."}}, "run_times": {"about": "Measured hours of all the calculations that this pair draws on, most of which other records share. A card is a GPU.", "programs": ["dft", "dft", "PET-MAD-S 1.6.0", "simple-dftd3 1.7"], "r²SCAN+rVV10": {"core_hours": 1011.96, "card_hours": 0.05}, "rev-vdW-DF2": {"core_hours": 142.03}, "optB88-vdW": {"core_hours": 141.8}, "HSE06-D3(BJ)": {"core_hours": 15.13, "card_hours": 0.09}, "ωB97M-V": {"core_hours": 35.92, "card_hours": 0.17}, "searches, and other runs": {"core_hours": 481.7, "card_hours": 0.26}}}